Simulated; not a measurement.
{"formula": "La2RuSn2", "space_group": "C2/m", "property": "band gap", "method": {"name": "HSE06, without phonons or spin–orbit coupling", "program": "dft", "known_error": "In our tests HSE06 closed several narrow gaps, of up to 0.3 eV, and an optical one of 0.75 eV. A zero can also be false where the real crystal has a lower symmetry."}, "values": {"band_gap_eV": 0.0, "band_gap_with_spin_orbit_eV": null}, "structure": {"cell": {"a": 11.412, "b": 4.643, "c": 11.381, "beta": 115.31}, "sites": [["La", "4i", 0.0112, 0, 0.1695], ["La", "4i", 0.1904, 0, 0.6269], ["Ru", "4i", 0.2721, 0, 0.1708], ["Sn", "4i", 0.3283, 0, 0.9498], ["Sn", "4i", 0.4833, 0, 0.6216]], "relaxed_in": "r²SCAN", "starting_structure": "a calculated one from the Alexandria database"}, "ground_state": {"method": "r²SCAN", "program": "dft", "energy_above_hull_meV_per_atom": 63, "band_gap_eV": 0.0, "band_gap_with_spin_orbit_eV": 0.0, "magnetic_order": "none"}, "notes_on_the_results": {"notes": ["HSE06 with spin–orbit coupling wasn't run, since so plain a metal would have no gap with it either."]}, "run_times": {"this_property": ["HSE06 single point with band energies (10 atoms, 64 k-points, bands at 12 k-points): 51 s on 16 vCPUs (Intel Xeon)."]}}